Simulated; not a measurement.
{"formula": "BaSrPdAu", "space_group": "F-43m", "property": "plasma frequency and Fermi velocity", "method": {"name": "r²SCAN", "program": "The DFT code and BoltzTraP2 26.3.1", "known_error": "In our tests on 28 metals, its plasma frequencies missed the measured ones by 13% in the median and were mostly too high, most of all in the magnets Fe and FeSn, at 1.7 and 2.6 times the measured."}, "notes": ["BoltzTraP2 interpolated the bands from 72 irreducible k-points. The sums over the Fermi surface are at 300 K, without spin–orbit coupling. The plasma frequency is Drude's, unscreened. All electrons are taken to have one mean free path λ, which isn't calculated. Correlations that make electrons heavier are left out."], "structure": {"cell": {"a": 7.701}, "sites": [["Ba", "4a", 0, 0, 0], ["Sr", "4b", 0.5, 0.5, 0.5], ["Pd", "4c", 0.25, 0.25, 0.25], ["Au", "4d", 0.75, 0.75, 0.75]], "relaxed_in": "r²SCAN", "starting_structure": "a calculated one from the Alexandria database"}, "values": {"plasma_frequency_eV": 4.28, "rms_fermi_velocity_1e5_m_per_s": 5.95, "resistivity_times_mean_free_path_1e-16_ohm_m2": 17.0}, "ground_state": {"method": "r²SCAN", "program": "dft", "energy_above_hull_meV_per_atom": 79, "magnetic_order": "none"}, "notes_on_the_results": {"notes": ["On their own k-mesh, these sums have 0.57 states per eV and atom at the Fermi level."]}, "run_times": {"this_property": ["r²SCAN single point with band energies, 3 runs (4 atoms, 7×7×7 k-mesh): from 9 s (bands at 35 k-points) to 18 s (bands at 320 k-points) on 4 vCPUs, summing to 39 s.", "BoltzTraP2, band interpolation and Boltzmann transport, 2 runs (4 atoms, 2 bands): 4 s (35 irreducible k-points) and 4 s (72 irreducible k-points) on 4 vCPUs (AMD EPYC).", "Together these used 3.1 vCPU-minutes."]}}